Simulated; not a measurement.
{"formula": "Rh12IrPt3", "space_group": "P4/mmm", "property": "plasma frequency and Fermi velocity", "method": {"name": "r²SCAN", "program": "The DFT code and BoltzTraP2 26.3.1", "known_error": "In our tests on 28 metals, its plasma frequencies missed the measured ones by 13% in the median and were mostly too high, most of all in the magnets Fe and FeSn, at 1.7 and 2.6 times the measured."}, "notes": ["BoltzTraP2 interpolated the bands from 11025 irreducible k-points. The sums over the Fermi surface are at 300 K, without spin–orbit coupling. The plasma frequency is Drude's, unscreened. All electrons are taken to have one mean free path λ, which isn't calculated. Correlations that make electrons heavier are left out."], "caution": "Some of these results are doubtful; see the notes after them.", "structure": {"cell": {"a": 3.828, "c": 15.325}, "sites": [["Rh", "1a", 0, 0, 0], ["Rh", "1b", 0, 0, 0.5], ["Rh", "2g", 0, 0, 0.2488], ["Rh", "4i", 0, 0.5, 0.1223], ["Rh", "4i", 0, 0.5, 0.375], ["Ir", "1c", 0.5, 0.5, 0], ["Pt", "1d", 0.5, 0.5, 0.5], ["Pt", "2h", 0.5, 0.5, 0.2499]], "relaxed_in": "r²SCAN", "starting_structure": "a calculated one from the Alexandria database"}, "values": {"plasma_frequency_eV": 7.32, "rms_fermi_velocity_1e5_m_per_s": 4.68, "resistivity_times_mean_free_path_1e-16_ohm_m2": 4.63, "lowest_plasma_frequency_eV": 6.73, "highest_plasma_frequency_eV": 7.6, "resistivity_times_mean_free_path_along_best_axis_1e-16_ohm_m2": 4.32, "resistivity_times_mean_free_path_along_worst_axis_1e-16_ohm_m2": 5.4}, "ground_state": {"method": "r²SCAN", "program": "dft", "energy_above_hull_meV_per_atom": 3, "magnetic_order": "none"}, "notes_on_the_results": {"notes": ["The plasma frequency is 7.60 eV in the ab plane and 6.73 along c, with a root mean square of 7.32. On their own k-mesh, these sums have 1.32 states per eV and atom at the Fermi level.", "The resistivity times λ is 4.32 × 10⁻¹⁶ Ω m² in the ab plane and 5.40 along c, with a harmonic mean of 4.63.", "These figures aren't quite converged: between the two densest k-meshes that were used, the lowest, the middle and the highest plasma frequency differ by 0.23, 0.25 and 0.25 eV, and their root mean square by 3%."]}, "run_times": {"this_property": ["r²SCAN single point with band energies, 42 runs (16 atoms, 200 k-points): from 9 s (bands at 45 k-points) to 91 s (bands at 551 k-points) on 16 vCPUs, summing to 35 min.", "BoltzTraP2, band interpolation and Boltzmann transport, 5 runs (16 atoms): from 4 s (23 bands, 45 irreducible k-points) to 23 s (24 bands, 1,539 irreducible k-points) on 4 vCPUs (AMD EPYC), summing to 47 s.", "BoltzTraP2, band interpolation and Boltzmann transport, 2 runs (16 atoms, 24 bands): 1.9 min (4,075 irreducible k-points) and 13 min (11,025 irreducible k-points) on 32 vCPUs (AMD EPYC).", "Together these used 17 vCPU-hours."]}}